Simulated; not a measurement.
{"material": "amorphous Si₈₃B₁₇ oxynitride with 26% N", "nominal_atomic_percent": {"B": 6.31, "N": 16.35, "O": 46.54, "Si": 30.8}, "how_its_cells_were_made": "The learned potential PET-MAD-S 1.6 cooled 6 melts of about 99 atoms (starting temperature 4000 to 4500 K) at 110 to 120 K/ps, with its pressure corrected to DFT's, to 45% of their starting temperature, and then to 300 K in a few ps. VASP, in r²SCAN+rVV10 without spin, then relaxed each glass's atoms and volume at 0 K. Springs kept the hot anions from pairing. So fast a quench leaves more disorder than a real glass has, and the composition may really crystallise or unmix.", "cell": "Number 1 of 6. One cell's values scatter about the glass's.", "atoms_in_the_cell": {"B": 6, "N": 16, "O": 45, "Si": 30}, "structure": {"method": "A learned potential's quench, last relaxed in r²SCAN+rVV10 by our DFT code.", "cubic_cell_side_angstrom": 10.759, "positions_angstrom": {"B": [[9.89, 10.03, 10.58], [1.23, 1.74, 8.15], [4.22, 3.41, 8.98], [3.96, 5.37, 5.22], [9.64, 3.8, 0.89], [5.42, 3.69, 3.95]], "N": [[1.61, 1.66, 0.29], [2.49, 10.76, 4.8], [6.68, 2.74, 6.18], [4.82, 9.08, 6.29], [9.48, 9.04, 9.61], [0.2, 4.35, 0.59], [1.2, 1.78, 6.66], [5.15, 8.9, 1.6], [7.55, 9.46, 7.58], [3.66, 0.58, 2.03], [6.72, 4.95, 7.74], [9.55, 2.62, 0.08], [6.18, 4.21, 2.81], [0.58, 9.81, 10.74], [9.25, 7.24, 4.0], [5.04, 4.46, 5.15]], "O": [[7.45, 1.38, 9.54], [1.11, 6.45, 6.72], [4.06, 1.64, 6.19], [8.3, 9.5, 4.98], [10.58, 0.59, 4.65], [0.64, 2.75, 8.83], [8.01, 2.42, 3.79], [8.13, 4.71, 4.8], [6.75, 6.69, 1.39], [10.22, 8.63, 6.58], [6.25, 0.25, 5.61], [5.6, 0.21, 0.06], [2.41, 5.75, 0.81], [6.9, 7.2, 6.32], [0.38, 6.85, 10.24], [3.64, 8.61, 3.91], [8.03, 7.04, 8.73], [4.98, 2.43, 9.56], [7.32, 2.02, 1.34], [5.28, 2.3, 3.96], [7.8, 8.85, 2.3], [9.53, 0.34, 6.92], [4.24, 6.65, 5.68], [8.72, 4.19, 1.83], [9.48, 2.73, 5.94], [1.29, 7.17, 4.25], [0.23, 6.87, 1.95], [2.14, 8.72, 6.21], [4.37, 3.77, 7.68], [10.73, 5.06, 4.8], [9.13, 6.1, 6.63], [9.05, 0.09, 0.49], [1.77, 0.6, 8.67], [2.66, 5.01, 5.01], [1.32, 1.4, 2.88], [5.43, 0.26, 8.17], [6.98, 8.74, 10.37], [3.03, 3.33, 1.71], [3.22, 3.97, 9.76], [0.48, 9.34, 3.2], [4.88, 4.98, 0.63], [6.19, 7.98, 4.11], [3.22, 10.07, 10.48], [4.6, 6.43, 2.8], [1.25, 8.42, 8.49]], "Si": [[5.68, 5.56, 1.89], [5.85, 1.09, 9.51], [4.78, 8.03, 2.98], [8.93, 9.64, 6.51], [0.1, 7.72, 3.31], [5.58, 1.69, 5.44], [0.93, 8.04, 6.99], [2.57, 1.24, 5.88], [1.83, 0.13, 10.29], [9.29, 5.8, 5.05], [6.04, 10.12, 6.98], [3.33, 9.31, 5.34], [5.75, 4.09, 6.78], [0.46, 2.81, 10.48], [7.68, 6.19, 7.41], [0.3, 8.38, 9.78], [8.31, 1.5, 0.16], [10.36, 1.4, 6.02], [1.31, 5.87, 5.22], [8.07, 3.14, 5.26], [2.53, 1.73, 1.77], [6.72, 8.32, 1.13], [1.05, 0.05, 3.74], [3.36, 4.44, 0.56], [0.81, 5.94, 0.75], [5.52, 7.63, 5.72], [4.35, 10.37, 0.92], [7.54, 3.19, 2.43], [7.95, 8.59, 9.07], [7.96, 8.38, 3.86]]}}, "density": {"method": "The volume that VASP's r²SCAN+rVV10 gave after the learned potential's quench.", "known_error": "It was 4% from the measured density (root mean square) in 45 oxide glasses and dense films.", "g_per_cm3": 2.47}, "thermal_conductivity": {"method": "Calculated by the harmonic theory of Allen and Feldman, in r²SCAN+rVV10 without spin, by our plane-wave PAW DFT code. That relaxed the cell's atoms again at its volume, to 0.003 eV/Å, and found its force constants by perturbation theory, at 500 eV and Γ. They were interpolated to 4×4×4 wavevectors, with the long-ranged forces of the Born charges. A mode's diffusivity sums its couplings to the others by the heat flux, and we gave that sum's delta function a Gaussian's standard deviation of 1.8 meV, which is four spacings of the lower half of the modes. The modes have Bose–Einstein statistics, and the structure is frozen at every temperature. Anharmonicity, the long free paths of sound waves, any electrons' heat and a film's interfaces are left out.", "known_error": "It usually reads low, and it failed its check on films. For about 55 bulk oxide glasses at room temperature, it gave a median 0.8 of the measured value, and 0.65 to 1.1 for eight in ten. About a quarter of those were measured as diffusivities, which we multiplied by our own heat capacities. For 19 oxide and nitride films the median was 0.8 too, but that range was 0.5 to 1.6, and it predicted the changes between one laboratory's films no better than assuming none. In–Zn and In–Ga–Zn oxides read 0.45 to 0.75, and no oxide of Hf or Zr could be checked. Other temperatures are nearly unchecked, and the cold values can be much lower still, as Si₃N₄'s was at 100 K.", "at_300_k_w_per_m_k": 0.969, "along_x_y_and_z_at_300_k_w_per_m_k": [1.05, 0.944, 0.916], "by_temperature_w_per_m_k": {"100 K": 0.428, "150 K": 0.631, "200 K": 0.778, "250 K": 0.886, "300 K": 0.969, "400 K": 1.08, "500 K": 1.16, "600 K": 1.21}}, "dielectric_response": {"method": "Perturbation theory in r²SCAN+rVV10 by our DFT code, on a shifted 2×2×2 mesh, with the ions' part from the harmonic modes at Γ. One soft mode can dominate that part in a cell.", "known_error": "These weren't themselves checked against measurements. In 356 oxide cells both constants were a median 2% above those of a method in VASP, whose static constant erred by about 25% against measured oxides. That one was 1.6 to 1.8 times too high for five of nine films with much La or Zr, and only 0.4 to 0.6 of the four highest measured constants, those of Nb₂O₅, SrTa₂O₆, LaLuO₃ and a bismuth borate.", "electronic_dielectric_constant": 2.63, "static_dielectric_constant": 4.88, "mean_born_charges_e": {"B": 2.09, "N": -1.99, "O": -1.72, "Si": 3.22}}, "run_times": ["r²SCAN+rVV10 relaxation, perturbation theory with a field and Allen–Feldman sums in our DFT code (97 atoms): 336 s on 16 vCPUs (AMD EPYC)."]}